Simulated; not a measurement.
{"formula": "CaPd9In2", "space_group": "P4/mmm", "property": "relaxed structure and formation energy", "method": {"name": "r²SCAN", "program": "dft", "known_error": "On alloys and other crystals with few anions or none in our tests, it missed measured formation enthalpies by 0.05 eV per atom and volumes by 1.5% on average. Its competing phases and elements may have used any of our builds. Put on one zero, their energies agreed within 0.13 meV per atom in nine of ten, but about one magnetic run in fifty ended in another state."}, "notes": ["A learned potential took the relaxation's first steps, and DFT finished it. No distortion of lower symmetry was looked for, except any that an order of spins or orbitals brings, so the crystal may be unstable against one.", "The hull is built from a list of measured and predicted phases of these elements, in the same method. Most of those were relaxed by a learned potential and then loosely by DFT, which in a few left the potential's cell as it was.", "In our tests the cohesive energies of 22 transition metals missed by 0.4 eV per atom on average, and a compound carries its elements' errors in proportion.", "The states at the Fermi level are averaged over about 0.1 eV.", "A label such as Pd1 counts that element's sites, in the structure's order.", "The formation energy is relative to fcc Ca, fcc Pd (ferromagnetic in r²SCAN, unlike the real metal; the moments lower that metal by about 10 meV per Pd atom) and tetragonal In.", "Our list of phases has no other structure of this formula, so none was compared."], "structure": {"cell": {"a": 4.033, "c": 12.08}, "sites": [["Ca", "1a", 0, 0, 0], ["Pd", "1c", 0.5, 0.5, 0], ["Pd", "2e", 0, 0.5, 0.5], ["Pd", "2h", 0.5, 0.5, 0.3352], ["Pd", "4i", 0, 0.5, 0.1754], ["In", "2g", 0, 0, 0.3374]], "relaxed_in": "r²SCAN", "before_relaxation": {"source": "a calculated one from the Alexandria database", "space_group": "P4/mmm", "cell": {"a": 4.071, "c": 12.186}, "sites": [["Ca", "1a", 0, 0, 0], ["Pd", "1c", 0.5, 0.5, 0], ["Pd", "2e", 0, 0.5, 0.5], ["Pd", "2h", 0.5, 0.5, 0.3354], ["Pd", "4i", 0, 0.5, 0.175], ["In", "2g", 0, 0, 0.3374]]}}, "values": {"formation_energy_eV_per_atom": -0.483, "energy_above_hull_meV_per_atom": 42, "cohesive_energy_eV_per_atom": 4.13, "band_gap_eV": 0.0, "states_at_fermi_level_per_eV_per_atom": 0.73, "unenhanced_sommerfeld_coefficient_mJ_per_K2_per_mol_of_atoms": 1.71, "density_g_per_cm3": 10.38, "volume_Å3_per_atom": 16.37, "magnetic_order": "none", "dimensions_of_bonding": 3, "is_polar": false, "nearest_neighbours_Å": {"Pd–Pd": 2.79, "Pd–In": 2.81, "Ca–Pd": 2.85}, "neighbours": {"Ca": "12 Pd (4 at 2.85 and 8 at 2.93 Å) [cuboctahedron]", "Pd1": "4 Ca at 2.85 Å and 8 Pd at 2.93 Å [cuboctahedron]", "Pd2": "4 In at 2.81 Å and 8 Pd (4 at 2.83 and 4 at 2.85 Å) [cuboctahedron]", "Pd3": "8 Pd (4 at 2.79 and 4 at 2.83 Å) and 4 In at 2.85 Å [cuboctahedron]", "Pd4": "8 Pd (2 at 2.79, 4 at 2.85 and 2 at 2.93 Å), 2 In at 2.81 Å and 2 Ca at 2.93 Å [cuboctahedron]", "In": "12 Pd (8 at 2.81 and 4 at 2.85 Å) [cuboctahedron]"}, "shortest_distances_of_other_pairs_Å": {"In–In": 3.93}, "lowest_mixture_of_other_formulas": [{"formula": "Pd3In", "space_group": "I4/mmm", "share_of_atoms": 0.667, "formation_energy_eV_per_atom": -0.503, "structure_is_from": "the Materials Project"}, {"formula": "CaPd3", "space_group": "R-3m", "share_of_atoms": 0.333, "formation_energy_eV_per_atom": -0.571, "structure_is_by_analogy": true}], "energy_above_that_mixture_meV_per_atom": 42}, "notes_on_the_results": {"notes": ["No lower state came from starting with parallel or opposed spins."]}, "run_times": {"relaxation_and_ground_state": ["The learned potential PET-MAD, first guess at the structure, which DFT may not use (12 atoms): 10 s on 4 vCPUs (Intel Xeon).", "r²SCAN single point, 13 runs (12 atoms): from 10 s (144 k-points, light settings) to 46 s (144 k-points, spin-polarised, light settings) on 4 vCPUs (AMD EPYC), summing to 4.8 min.", "r²SCAN relaxation (12 atoms, 243 k-points, 4 steps): 12 s on 16 vCPUs (AMD EPYC).", "r²SCAN single point with band energies (12 atoms, 256 k-points, bands at 115 k-points): 13 s on 16 vCPUs (AMD EPYC).", "Together these used 27 vCPU-minutes."]}}